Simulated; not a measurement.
{"formula": "Y10In3Sn3", "space_group": "P-62m", "property": "surface energy and work function", "of": {"face": "(1 0 -1 1)", "terminations": ["Y, with Y at 0.10 Å and Sn at 0.80 Å beneath it as cut", "In, with Y at 0.12 Å, YSn at 0.52 Å, Y at 0.92 Å, In at 1.04 Å, Y at 1.74 Å, Y at 1.84 Å and Sn at 2.53 Å beneath it as cut"]}, "method": {"name": "r²SCAN on a slab", "program": "dft", "known_error": "In our r²SCAN tests on four faces of Fe and Ni, work functions were 0.25 to 1.0 eV too low, and Fe's mean surface energy matched measurement; other magnets' are untested."}, "notes": ["The slab was started in the crystal's magnetic order, and no other was tried at the face.", "The surface stress is rough: in our test on one face of a metal, it went from 0.8 to 1.9 N/m with the mesh and the thickness.", "The slab's two sides differ, so its energy and stress are their means, and any pair of numbers is in the order of the terminations.", "The slab is bare and stoichiometric. A learned potential (PET-OMat) chose its cut and starting positions, from which r²SCAN relaxed it, with its middle held. A reconstruction may have been missed, and no other thickness was tried.", "The values leave out spin–orbit coupling."], "caution": "The crystal's structure or ground state is in some doubt; see the notes after the results.", "values": {"mean_surface_energy_J_per_m2": 1.17, "work_function_eV": [3.09, 3.36], "mean_tensile_surface_stress_averaged_over_directions_N_per_m": 0.7, "outer_atoms_move_out_from_slab_middle_A": [{"Y": -0.43}, {"In": -0.32}]}, "structure": {"cell": {"a": 8.964, "c": 6.696}, "sites": [["Y", "3f", 0.2404, 0, 0], ["Y", "3g", 0.7603, 0, 0.5], ["Y", "4h", "1/3", "2/3", 0.2462], ["In", "3f", 0.6027, 0, 0], ["Sn", "3g", 0.397, 0, 0.5]], "relaxed_in": "r²SCAN", "starting_structure": "a calculated one from the Alexandria database", "slab": {"atoms": 48, "thickness_A": 15.2, "surface_cell": {"a": 8.96, "b": 11.19, "gamma": 66.4}}}, "ground_state": {"method": "r²SCAN", "program": "dft", "energy_above_hull_meV_per_atom": 0, "magnetic_order": "ferromagnetic"}, "notes_on_the_results": {"notes": ["The cut breaks 19.6 Y–Y (3.30 to 3.98 Å), 9.8 Y–In (3.11 to 3.63 Å) and 8.7 Y–Sn (3.10 to 3.63 Å) bonds per nm², for the two new faces together.", "Another cut of this face gives 1.17 J/m², as the mean of its two sides.", "Another cut of this face gives 1.19 J/m².", "The remaining notes are on the crystal's structure and ground state.", "DFT often gives a metal weak moments that the real one lacks, so this one's may not be real."]}, "run_times": {"this_property": ["The learned potential PET-OMat, first guess at the structure, which DFT may not use (16 atoms): 10 s on 4 vCPUs (AMD EPYC).", "The learned potential PET-OMat, screening and relaxations of candidate slabs, 3 runs (at most 96 atoms): from 86 s (1 face) to 4.9 min (12 faces) on 16 vCPUs (AMD EPYC), summing to 8.1 min.", "r²SCAN relaxation in a fixed cell, 5 runs (spin-polarised, cell with vacuum): from 4.5 min (32 atoms, 25 k-points, 5 steps) to 30 min (48 atoms, 20 k-points, 6 steps) on 16 vCPUs (Intel Xeon), summing to 68 min.", "r²SCAN relaxation in a fixed cell (96 atoms, 10 k-points, spin-polarised, cell with vacuum, 7 steps): 12 min on 32 vCPUs (AMD EPYC).", "r²SCAN single point, 9 runs (spin-polarised): from 1.9 min (16 atoms, 490 k-points) to 39 min (48 atoms, 35 k-points, cell with vacuum) on 16 vCPUs (Intel Xeon), summing to 1.9 h.", "r²SCAN single point (96 atoms, 21 k-points, spin-polarised, cell with vacuum): 11 min on 32 vCPUs (AMD EPYC).", "Together these used 63 vCPU-hours.", "These runs were for 6 cuts of its faces together."]}}